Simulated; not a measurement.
{"formula": "C2H5N3OS", "space_group": "P2_1/c", "property": "lattice thermal conductivity", "of": {"temperature_K": 600}, "method": {"name": "the phonons' Boltzmann equation with three-phonon, four-phonon and isotope scattering, and wave-like tunnelling between branches, on forces from r²SCAN+rVV10", "program": "The DFT code, phono3py 4.13 and FourPhonon 1.3, with our own scripts for the force constants", "known_error": "In our tests near 300 K, some in PBEsol, crystals that were too anharmonic for this method or had imaginary modes came out at 0.3 to 4 times the measured value."}, "notes": ["An element's sites are numbered in the order in which the structure lists them.", "Wavevectors q are in the reciprocal axes of the conventional cell.", "The remaining notes are on the crystal's structure and ground state.", "In a crystal of molecules, the gap in r²SCAN+rVV10 was typically 35 to 45% narrower than by G₀W₀ in our tests."], "caution": "Some of these results are doubtful; see the notes after them.", "structure": {"cell": {"a": 7.206, "b": 7.277, "c": 9.36, "beta": 98.34}, "sites": [["C", "4e", 0.0152, 0.2037, 0.3996], ["C", "4e", 0.4185, 0.7402, 0.7487], ["H", "4e", 0.115, 0.0129, 0.7126], ["H", "4e", 0.1311, 0.514, 0.8113], ["H", "4e", 0.1474, 0.5901, 0.5296], ["H", "4e", 0.382, 0.6317, 0.0502], ["H", "4e", 0.4426, 0.1956, 0.2297], ["O", "4e", 0.3614, 0.6281, 0.8304], ["N", "4e", 0.0084, 0.0483, 0.3258], ["N", "4e", 0.1467, 0.7202, 0.5734], ["N", "4e", 0.3182, 0.7012, 0.1242], ["S", "4e", 0.2225, 0.1916, 0.9617]], "relaxed_in": "r²SCAN+rVV10", "starting_structure": "a measured one from the Crystallography Open Database"}, "values": {"conductivity_W_per_m_K": null}, "ground_state": {"method": "r²SCAN+rVV10", "program": "dft", "energy_above_hull_meV_per_atom": 169, "magnetic_order": "none"}, "notes_on_the_results": {"notes": ["The conductivity isn't settled, since the calculation gives its phonons a mean width of 54.2% of their frequencies, counting none as over 100%, which is too wide for the method, whose limit is 8%. That width may be the method's error, since the crystal has stiff bonds, with phonons up to 3540 cm⁻¹, and where such bonds swing, as in a molecular ion, this method can overstate four-phonon scattering. Without four-phonon scattering, whose calculated rates are unsure once they are so high, the mean width would be 6.5%. The fitted force constants give no imaginary phonon.", "Much of the heat would pass by tunnelling between modes, which this method overestimates in a crystal of weakly bound layers, chains or molecules. The solution itself came to 2.18 W/(m K), as a mean over directions. That and the figures below may be far off, and count as no values. In our tests, crystals that were too anharmonic mostly came out at 0.4 to 0.9 times their measured conductivities, but CuI at 4 times. The force constants were fitted to the forces in 70 randomly displaced supercells, with Born charges found by perturbation theory with r²SCAN.", "By direction, the solution came to 3.03 W/(m K) along a, 1.99 along b and 1.49 along c. The lowest isn't settled, since much of it is tunnelling between modes, which this method overestimates across weakly bound layers or chains. The middle principal value, 1.99, may be too high, since 98% of it is tunnelling between modes, which this method overestimates across weakly bound chains or molecules.", "The heat capacity is 2.63 MJ/(m³ K). In displacements as large as classical thermal motion's, the cubic forces are 20% of the harmonic ones. The strongest bonds set that figure, which says little of a loosely held atom. Over all the modes, most of which carry little heat, the phonons' widths are on average 54.2% of their frequencies, and would be 6.5% without four-phonon scattering. Four-phonon collisions make 68% of the scattering of those that carry the heat.", "Half of the heat is carried by phonons below 36 cm⁻¹, and nine tenths below 194, in a spectrum that reaches 3540 and whose widest gap runs from 1721 to 3050. Half is carried by free paths of over 0.67 nm, in modes that hold 0.46% of the heat capacity. Half is carried by phonons that are faster than 2.0 km/s, and half by those that live longer than 0.34 ps. These medians follow whichever modes still carry the heat, so more scattering can raise them.", "By frequency, in steps of 100 cm⁻¹ from zero, the shares of the heat are 83, 8, 1, 2, 0, 1, 1 and 0%, with 5% above 800. By branch, counted from the lowest at each wavevector, the first 6 carry 23, 31, 17, 3, 1 and 1%, and the other 138 together 24%.", "These are the 8 modes with the largest shares of the heat on this mesh of 75 wavevectors, each with its number of equivalent wavevectors, its frequency, speed and lifetime, and their joint share: branch 2 at q = (1/5, 0, 0), ×2, 24 cm⁻¹, 2.6 km/s, 2.6 ps, 13.7%; branch 2 at q = (0, 0, 1/3), ×2, 30 cm⁻¹, 2.6 km/s, 0.67 ps, 5.1%; branch 1 at q = (1/5, 0, 0), ×2, 18 cm⁻¹, 2.0 km/s, 1.5 ps, 4.9%; branch 3 at q = (0, 1/5, 0), ×2, 34 cm⁻¹, 3.3 km/s, 0.51 ps, 4.4%; branch 3 at q = (1/5, 0, 0), ×2, 44 cm⁻¹, 3.9 km/s, 0.36 ps, 4.4%; branch 1 at q = (0, 1/5, 0), ×2, 14 cm⁻¹, 1.7 km/s, 1.5 ps, 3.7%; branch 3 at q = (1/5, 1/5, 0), ×4, 47 cm⁻¹, 2.5 km/s, 0.34 ps, 3.0%; branch 1 at q = (1/5, 0, −1/3), ×2, 32 cm⁻¹, 2.1 km/s, 0.59 ps, 2.4%. The modes nearest Γ also stand for the longer waves that the mesh misses, so their shares, and those of the lowest frequencies, depend on the mesh. The four-phonon rates are sampled at random, so the lifetime and share of a mode that is scattered mostly that way can be far off.", "It would be 10% higher without four-phonon scattering, the same with one isotope of each element, and the same by relaxation times. Tunnelling between modes gives 98% of it, or 2.1 W/(m K), which is left out of the shares of the heat above. In grains of 100 nm, whose walls scatter every phonon, it is 2.18 W/(m K), or 100% as much. That includes 2.1 W/(m K) of tunnelling, which was calculated again with the walls' scattering added to the modes' widths. Of the heat in those grains, tunnelling aside, half is carried below 36 cm⁻¹ and nine tenths below 257, and the lowest three branches carry 70%. Tunnelling isn't calculated again for the mean values without four-phonon scattering and with one isotope of each element, but is held at 2.1 W/(m K).", "By the fitted force constants, the lowest optical mode at Γ is 52 cm⁻¹, with 50% of its kinetic energy on S, 19% on N, 14% on C and 12% on O; and the lowest mode of the waves that double the cell, at q = (1/2, 0, 0), is 34 cm⁻¹, moving the atoms mostly along b, with 42% of its kinetic energy on S, 35% on N (13% on N2 and 13% on N1) and 15% on C (12% on C1). Under 40 cm⁻¹ the fit can be off by tens of cm⁻¹, and can hide a weak instability. A mode can be low because its atoms are heavy, so these shares needn't show which atom is held most loosely.", "At 600 K its phonons are strongly damped. Heat then also shifts their frequencies, which is left out, and can change the value by a third or more. The widths and the four-phonon share may be too high, and the conductivity too low, since the crystal has stiff bonds, with phonons up to 3540 cm⁻¹, and where such bonds swing, as in a molecular ion, this method can overstate four-phonon scattering. Hydrogen's zero-point motion is large, and its effect on the force constants is left out. In our test, r²SCAN gave LiH 1.5 times its measured conductivity, and NaH 3 times a pressed pellet's.", "A separate calculation of its harmonic spectrum, by frozen waves, found no imaginary mode at its own wavevectors."]}, "run_times": {"this_property": ["Drawing of randomly displaced supercells: 8 s on 4 vCPUs (AMD EPYC).", "r²SCAN+rVV10 single point, 74 runs: from 6 s (144 atoms, 2 k-points) to 65 s (240 atoms, 4 k-points) on 16 vCPUs, summing to 23 min.", "r²SCAN DFPT permittivity and Born charges with their ground state (48 atoms, 24 k-points, further k-points of its own for the field's response): 24 s on 16 vCPUs (Intel Xeon).", "phono3py and FourPhonon, phonon Boltzmann transport with three-phonon scattering and randomly sampled four-phonon processes, after a fit of force constants to given forces (48 atoms, 75 three-phonon q-points): 21 min on 16 vCPUs (AMD EPYC).", "Together these used 12 vCPU-hours."]}}